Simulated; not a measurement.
{"formula": "LaY5Sb6", "space_group": "C2/m", "property": "band gap", "method": {"name": "HSE06, without phonons or spin–orbit coupling, but for the values that name the coupling", "program": "dft", "known_error": "In our tests HSE06 closed several narrow gaps, of up to 0.3 eV, and an optical one of 0.75 eV. A zero can also be false where the real crystal has a lower symmetry."}, "structure": {"cell": {"a": 7.647, "b": 13.242, "c": 7.649, "beta": 109.48}, "sites": [["La", "2a", 0, 0, 0], ["Y", "2d", 0, 0.5, 0.5], ["Y", "4g", 0, 0.3326, 0], ["Y", "4h", 0, 0.164, 0.5], ["Sb", "4i", 0.2566, 0, 0.7472], ["Sb", "8j", 0.2444, 0.3297, 0.7447]], "relaxed_in": "r²SCAN+rVV10", "starting_structure": "a calculated one from the Alexandria database"}, "values": {"band_gap_eV": 0.0, "band_gap_with_spin_orbit_eV": 0.0}, "ground_state": {"method": "r²SCAN+rVV10", "program": "dft", "energy_above_hull_meV_per_atom": 8, "band_gap_eV": 0.0, "band_gap_with_spin_orbit_eV": 0.0, "magnetic_order": "none"}, "notes_on_the_results": {"notes": ["When HSE06 is made self-consistent with spin–orbit coupling, there is still no gap."]}, "run_times": {"this_property": ["HSE06 single point (12 atoms, 36 k-points): 21 s on 16 vCPUs (AMD EPYC).", "r²SCAN+SOC single point with band energies (12 atoms, 84 k-points, with a search for the band edges over many further k-points): 36 s on 16 vCPUs (AMD EPYC).", "HSE06+SOC single point (12 atoms, 36 k-points): 3.6 min on 16 vCPUs (AMD EPYC).", "r²SCAN single point (12 atoms, 3×3×3 k-mesh): 13 s on 4 vCPUs (Intel Xeon).", "r²SCAN single point (12 atoms, 256 k-points): 14 s on 16 vCPUs (AMD EPYC).", "r²SCAN single point with band energies (12 atoms, 5×5×5 k-mesh, bands at 189 k-points): 18 s on 16 vCPUs (AMD EPYC).", "Together these used 82 vCPU-minutes."]}}